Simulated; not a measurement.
{"formula": "MgZn4S5", "space_group": "P3m1", "property": "surface energy and band edges", "of": {"face": "(1 1 -2 0)", "termination": "MgZn4S5, with MgZn4S5 at 1.92 Å beneath it as cut"}, "method": {"name": "r²SCAN on a slab, with HSE06 for the band edges that are marked so", "program": "dft", "known_error": "In our tests on ten faces, ionisation energies were on average 0.4 eV off in HSE06 and 0.8 in r²SCAN, and up to 1.1 and 1.7 too low (MgO), and seven faces' affinities 0.3 and 0.4 eV off on average, and up to 0.9 and 1.2; the surface energy is untested."}, "notes": ["The cut breaks 7.6 Zn–S (2.35 Å) and 1.9 Mg–S (2.39 Å) bonds per nm², for the two new faces together.", "The slab is bare and stoichiometric. A learned potential (PET-OMat) chose its cut and starting positions, from which r²SCAN relaxed it, with its middle held. A reconstruction may have been missed.", "The remaining notes are on the crystal's structure and ground state.", "The gap in r²SCAN is typically 20 to 30% too narrow, by our tests."], "values": {"surface_energy_J_per_m2": 0.51, "ionisation_energy_eV": 6.24, "electron_affinity_eV": 3.43, "ionisation_energy_hse06_eV": 6.69, "electron_affinity_hse06_eV": 3.23, "gap_at_face_eV": 2.81, "tensile_surface_stress_averaged_over_directions_N_per_m": 0.2, "outer_atoms_move_out_from_slab_middle_A": {"Mg": -0.11, "Zn": {"least": -0.51, "greatest": -0.38}, "S": {"least": 0.03, "greatest": 0.33}}}, "structure": {"cell": {"a": 3.844, "c": 31.549}, "sites": [["Mg", "1a", 0, 0, 0], ["Mg", "1a", 0, 0, 0.2048], ["Zn", "1a", 0, 0, 0.4055], ["Zn", "1a", 0, 0, 0.6023], ["Zn", "1a", 0, 0, 0.7991], ["Zn", "1b", "1/3", "2/3", 0.1022], ["Zn", "1b", "1/3", "2/3", 0.3071], ["Zn", "1b", "1/3", "2/3", 0.5039], ["Zn", "1b", "1/3", "2/3", 0.7007], ["Zn", "1b", "1/3", "2/3", 0.8974], ["S", "1a", 0, 0, 0.1269], ["S", "1a", 0, 0, 0.3313], ["S", "1a", 0, 0, 0.5281], ["S", "1a", 0, 0, 0.725], ["S", "1a", 0, 0, 0.9221], ["S", "1b", "1/3", "2/3", 0.0283], ["S", "1b", "1/3", "2/3", 0.2331], ["S", "1b", "1/3", "2/3", 0.4297], ["S", "1b", "1/3", "2/3", 0.6266], ["S", "1b", "1/3", "2/3", 0.8233]], "relaxed_in": "r²SCAN", "starting_structure": "a calculated one from the Alexandria database", "slab": {"atoms": 180, "thickness_A": 17.3, "surface_cell": {"a": 6.66, "b": 31.55, "gamma": 90.0}}}, "ground_state": {"method": "r²SCAN", "program": "dft", "energy_above_hull_meV_per_atom": 18, "magnetic_order": "none"}, "run_times": {"this_property": ["The learned potential PET-OMat, first guess at the structure, which DFT may not use (20 atoms): 7 s on 4 vCPUs (Intel Xeon).", "The learned potential PET-OMat, screening and relaxations of candidate slabs, 4 runs (at most 128 atoms): from 61 s (1 face) to 3.4 min (15 faces) on 16 vCPUs, summing to 7.5 min.", "r²SCAN relaxation in a fixed cell (120 atoms, 3 k-points, cell with vacuum, 4 steps): 5 s on one H100 GPU.", "r²SCAN relaxation in a fixed cell, 3 runs (cell with vacuum): from 55 s (80 atoms, 5 k-points, 4 steps) to 3.9 min (180 atoms, 3 k-points, 5 steps) on 16 vCPUs (AMD EPYC), summing to 6.9 min.", "r²SCAN single point, 4 runs: from 28 s (20 atoms, 52 k-points) to 7.2 min (120 atoms, 4 k-points, cell with vacuum) on 4 vCPUs, summing to 8.9 min.", "r²SCAN single point, 6 runs: from 50 s (80 atoms, 6 k-points, cell with vacuum) to 8.3 min (120 atoms, 30 k-points, cell with vacuum) on 16 vCPUs (AMD EPYC), summing to 18 min.", "r²SCAN single point with band energies, 2 runs (cell with vacuum): 4.0 min (120 atoms, 6 k-points, bands at 15 k-points) and 7.5 min (180 atoms, 4 k-points, bands at 11 k-points) on 16 vCPUs (AMD EPYC).", "HSE06 single point (20 atoms, 36 k-points): 25 s on 16 vCPUs (AMD EPYC).", "r²SCAN single point with band energies (20 atoms, 36 k-points, bands at 1 k-point): 19 s on 4 vCPUs (AMD EPYC).", "r²SCAN single point, 6 runs: from 27 s (80 atoms, 4 k-points, cell with vacuum) to 8.7 min (120 atoms, 30 k-points, cell with vacuum) on 16 vCPUs (AMD EPYC), summing to 14 min.", "r²SCAN single point (20 atoms, 48 k-points): 33 s on 4 vCPUs (AMD EPYC).", "HSE06 single point, 2 runs (cell with vacuum): 4.9 min (80 atoms, 4 k-points) and 5.4 min (120 atoms, 2 k-points) on 16 vCPUs (AMD EPYC).", "Together these used 19 vCPU-hours and 5 s of an H100.", "These runs were for 4 cuts of its faces together."]}}